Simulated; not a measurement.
{"title": "Selective deposition: binding and first reactions of OctSH [1-octanethiol] on bare Ru(0001)", "notation": "A star marks what is bound to the surface.", "series": [{"series": "Selective deposition: OctSH [1-octanethiol] on each surface", "what_changes": "the surface"}, {"series": "Selective deposition: each inhibitor on bare Ru(0001)", "what_changes": "the inhibitor"}], "method": {"slab": "The slab was cut from the bulk crystal, with 4 atomic layers. The lowest 2 are held at the bulk's places. Its pattern was then repeated in a wider cell. For this record DFT relaxed all but the 50 held atoms of the slab's 100 (Ru₁₀₀), in a periodic cell of 13.49 by 13.49 Å at 120° (1.57 nm²) that is 30 Å high.", "dft": "Plane-wave PAW DFT, with a cutoff of 510 eV (around which the plane waves fade out), a 3×3 mesh of k-points shifted from Γ by 0.5 and 0.5 of a step, Gaussian smearing of 0.2 eV and a dipole correction. Each gas is one molecule in a box, at the same cutoff. Structures were converged on r²SCAN+rVV10's own forces, to 0.03 eV/Å unless a doubt says otherwise, by our optimiser, in which a learned potential only chooses the next point. Each energy is then a single point with a search for lower electronic states, magnetic ones included. The values in optB88-vdW, rev-vdW-DF2 and RPBE are such single points on r²SCAN+rVV10's structures, and not those methods' own minima or saddles. RPBE has no dispersion term, so can put a state that dispersion binds, as it does a large adsorbed molecule, far too high.", "search_for_poses": "Poses of the whole molecule were proposed by the learned potential PET-MAD-S 1.6.0 and another learned potential, from 240 starts and by brief heating. DFT relaxed 6 of the lowest. The bound state is the lowest that stayed whole, of those and of the reactions' own starts, and a lower one may exist.", "search_for_reactions": "The sorts of reaction were chosen by rule, from the molecule's groups and the face's sites. Each was searched with the potential PET-MAD (PET-MAD-S 1.6, learned from r²SCAN without spin), with D3(BJ) added, from many docked starts at a few sites of each kind and from the lowest poses, by climbing from half-made bonds and by driving them. DFT followed the likeliest paths of the likeliest sorts, going by their tops and by how firmly their products are held. A product is its own path's, and a lower one may lie at another site. A saddle has a negative curvature in DFT, and was followed down on both sides. No barrier was searched for between the gas, the bound state and a path's own start. A lower path, or another reaction altogether, may exist.", "warnings": "The optimiser's points go through the program's interface for dynamics, which can warn of a trajectory's energy whenever the search jumps to an unrelated structure. A real change of electronic state at a given structure shows against its single point, and is then listed as a doubt.", "states": "All of these are r²SCAN+rVV10's, unless a key names another method. An atom's number is its place in the cell, and a bonded neighbour is any atom within about 1.3 times the sum of the covalent radii, which at a saddle can be a mere contact. Energies count from the surface before the step, with any arriving gas far away. An imaginary wavenumber is from DFT's curvature along a direction that the optimiser's model gave, so its size is a lower limit. Where a molecule has no bound empty level, its LUMO is a state of its box. A d band's centre is taken from 10 eV below the Fermi level to 5 eV above. The dipole is the whole cell's, and is positive where its positive end is on top. Positions are those of the molecule and the atoms that hold it, with the vacuum along +z."}, "known_errors": ["This method's transition states missed our check against measurements: r²SCAN+rVV10 put 18 of 19, mostly of small molecules on silicon and metals, lower against the gas than experiments do, and was off by 0.38 eV on average (76% of their mean size, or 3.7 decades in a rate at 250 °C), and rev-vdW-DF2 by 0.30 eV (59%). A second check judged r²SCAN+rVV10's mean errors by pass marks that we fixed beforehand. Its measurements are mostly of small molecules, and its desorptions mostly of weakly bound ones, near 200 K. The 55 free-energy barriers to desorption from metals were 22% off, mostly too high, which passes, but is no better than guessing one value for all (rev-vdW-DF2 was 30% off, mostly too low, and misses). Without Au and Ag r²SCAN+rVV10's error is 32%, which would miss. The 31 on bare oxides and graphite were 18% off, which passes (rev-vdW-DF2 was 29% off, and misses). The 20 prefactors of desorption were 1.5 decades off, mostly too high, which only just passes, but is no better than guessing one value for all. The 16 free-energy barriers to a first reaction on metals were 26% off, mostly too low, which misses (rev-vdW-DF2 was 26% off, mostly too low, and misses). The 14 free-energy barriers to a layer's decomposition on metals were 51% off, mostly too high, which misses, and is no better than guessing one value for all (rev-vdW-DF2 was 50% off, and misses). The worst was four times too high, in a perfect layer that left its fragments no free site, and 3 more layers gave no value. The 10 chances that a precursor reacts at a collision were 4.2 decades off, too high in 8, which misses, and is no better than guessing one value for all (rev-vdW-DF2 was 4.0 decades off, too high in 8, and misses). About half of those references are our estimates from the dose that saturates a face, whereas the calculation is for its best site. The 12 chances that H₂ or CH₄ reacts at a collision with a metal were 1.6 decades off, too high in 12, which passes (rev-vdW-DF2 was 1.0 decades off, too high in 10, and passes). The 43 full layers' densities were 27% off, which misses. On metals the outcome was right for 42 of 43 molecules that react on heating, and 18 of 27 that leave whole, which misses. Another 5 of its slowest cases hadn't ended. No rate was checked for a precursor of Mo, Ru or Hf, on a native oxide, or for any precursor on a layer.", "In r²SCAN+rVV10, 39 bound states moved by 0.02 eV on average (1% of the binding), and by 0.2 eV at most. The tops of 34 fastest reactions moved by 0.11 eV (11% of the barrier): four were lower by 0.1 to 0.5 eV, and three were higher, the worst by 0.8 and 1.2 eV. Once a slower reaction's top fell by 0.5 eV, which made it the fastest. Both searches share their potentials and their rules for sites, so they can miss the same path.", "Outside the rates, energies are electronic ones, extrapolated to no smearing, with no zero-point, thermal or entropy terms and no spin–orbit coupling. They hold for this slab and coverage, and the slab's size wasn't varied for this case.", "The face is one ideal slab, without steps, defects or impurities other than any that its description names, and it carries one such molecule in each cell.", "These are calculated steps on ideal slabs, and no forecast of whether or where a film grows, even where the methods agree. A rule that we built on such steps called 22 of 50 published cases of selective deposition rightly (44%), where always saying “no selectivity” gets 25."], "doubts": ["Some of these results are doubtful; see the notes after them."], "binding": {"value": {"quantity": "adsorption energy, which is negative where it binds. With its sign turned it's the barrier to desorption, if none lies in the way of adsorption", "eV": {"r²SCAN+rVV10": -2.66, "optB88-vdW": -2.25, "rev-vdW-DF2": -2.24, "RPBE": 0.02}, "agreement": "The slab's 3 methods with dispersion agree on the sign, and span 0.42 eV, or 16% of r²SCAN+rVV10's value."}, "relaxed_poses_above_the_lowest_in_r²SCAN+rVV10_eV": "0.00 (it reacted), 0.04 (it reacted), 1.11, 1.16, 1.27, 1.34. These are the relaxations' own energies, before any search for a lower magnetic state.", "held_by": "2 bonds between its S and the face's Ru", "shortest_distances_Å": {"its S to the face's Ru": 2.3}, "states": {"the surface alone": {"bonded_neighbours_Å": {"Ru78": "9 Ru at 2.57 to 2.70", "Ru99": "9 Ru at 2.57 to 2.70"}, "bader_charges_e": {"Ru78": -0.06, "Ru99": -0.06}, "work_function_eV": 5.14, "d_band_centres_from_the_fermi_level_eV": {"Ru78": -1.65, "Ru99": -1.65}, "dipole_e_Å": 0.04}, "the free molecule": {"bonded_neighbours_Å": {"S109": "H127 1.34, C108 1.82"}, "bader_charges_e": {"S109": 0.0}, "homo_lumo_gap_eV": {"r²SCAN+rVV10": 5.35}}, "the bound molecule": {"bonded_neighbours_Å": {"Ru78": "S109 2.30, 9 Ru at 2.62 to 2.76", "Ru99": "S109 2.32, 9 Ru at 2.63 to 2.76", "S109": "H127 1.36, C108 1.87, Ru78 2.30, Ru99 2.32"}, "bader_charges_e": {"Ru78": 0.02, "Ru99": 0.02, "S109": -0.09, "sum over the atoms from the gas": -0.07}, "work_function_eV": 3.97, "dipole_e_Å": 1.05}}, "vibrations": {"method": "r²SCAN+rVV10, harmonic, with imaginary wavenumbers written as negative", "moving_atoms": "C8H18S", "zero_point_energy_less_the_reactants_eV": -0.08, "wavenumbers_per_cm": [3103, 3071, 3043, 3038, 3022, 3015, 3010, 3004, 2997, 2996, 2963, 2880, 2838, 2827, 2809, 2755, 2734, 2466, 1477, 1471, 1462, 1456, 1445, 1444, 1433, 1428, 1424, 1383, 1377, 1376, 1366, 1332, 1307, 1292, 1291, 1277, 1270, 1252, 1233, 1217, 1188, 1167, 1127, 1098, 1075, 1072, 1067, 1039, 1026, 997, 976, 920, 904, 882, 816, 789, 725, 691, 675, 579, 550, 485, 467, 368, 330, 264, 258, 245, 224, 205, 196, 187, 162, 139, 126, 95, 90, 69, 57, 54, 17]}, "positions_Å": "Ru78 0.01 12.47 12.37; Ru99 -1.34 10.11 12.37; C101 9.01 11.26 15.95; C102 7.67 11.95 15.73; C103 6.50 10.98 15.68; C104 5.15 11.67 15.61; C105 3.99 10.70 15.54; C106 2.61 11.33 15.62; C107 1.51 10.28 15.53; C108 0.10 10.78 15.77; S109 -0.77 11.37 14.23; H110 9.23 10.56 15.14; H111 9.01 10.69 16.89; H112 9.82 11.99 16.00; H113 7.50 12.70 16.51; H114 7.70 12.52 14.78; H115 6.53 10.32 16.56; H116 6.62 10.31 14.81; H117 5.12 12.34 14.73; H118 5.03 12.34 16.48; H119 4.09 9.94 16.33; H120 4.07 10.11 14.59; H121 2.52 11.88 16.57; H122 2.49 12.08 14.82; H123 1.56 9.77 14.54; H124 1.71 9.48 16.24; H125 0.08 11.65 16.44; H126 -0.55 10.00 16.16; H127 -1.79 11.94 14.94"}, "reactions": [{"sort": "scission of its S–H bond", "equation": "OctSH → C₈H₁₇S* + H*, by S–H scission", "reacting_bonds": {"where_the_path's_search_began": "with the molecule's H brought to a Ru atom bonded to nine Ru, and its S to a Ru atom bonded to nine Ru", "bonds_to_break": ["S109–H127"], "pairs_that_the_search_drew_together": ["H127–Ru76", "S109–Ru80"]}, "outcome": "No barrier was found along this path. DFT followed it downhill to the reacted state. It starts 0.46 eV below the reactants apart, with the gas's nearest atom 3.0 Å from one of the surface's. The product has a lower form, which a learned potential found and DFT relaxed, and the way to it wasn't calculated. The reaction energy is that form's.", "values": [{"quantity": "reaction energy with all the products on the surface, from the reactants apart", "eV": {"r²SCAN+rVV10": -3.98, "optB88-vdW": -3.44, "rev-vdW-DF2": -3.48, "RPBE": -1.37}, "agreement": "The slab's 3 methods with dispersion agree on the sign, and span 0.54 eV, or 14% of r²SCAN+rVV10's value. RPBE, without dispersion, has the same sign as r²SCAN+rVV10."}], "states": [{"state": "the path's start", "is": "no minimum, but the point from which DFT's free relaxation began, as the potential's search placed it", "energy_eV": -0.46, "lengths_Å": {"S109–H127": 1.35, "H127–Ru76": 2.97, "S109–Ru80": 4.0}}, {"state": "the path's end", "is": "a minimum", "energy_eV": -3.86, "lengths_Å": {"S109–H127": 2.92, "H127–Ru76": 1.88, "S109–Ru80": 2.29}, "bonded_neighbours_Å": {"Ru76": "H127 1.88, S109 2.32, 9 Ru at 2.63 to 2.77", "Ru80": "S109 2.29, 9 Ru at 2.59 to 2.75", "S109": "C108 1.84, Ru80 2.29, Ru76 2.32, Ru96 2.33", "H127": "Ru77 1.84, Ru76 1.88, Ru97 1.93"}, "bader_charges_e": {"Ru76": 0.14, "Ru80": 0.06, "S109": -0.38, "H127": -0.28, "sum over the atoms from the gas": -0.58}, "work_function_eV": 4.19, "dipole_e_Å": 0.85, "other_bonds_since_the_reactants": "Ru76–S109, Ru77–H127, Ru96–S109 and Ru97–H127 formed"}, {"state": "the settled product", "bonded_neighbours_Å": {"Ru76": "S109 2.30, 9 Ru at 2.60 to 2.74", "Ru80": "S109 2.31, 9 Ru at 2.61 to 2.74", "S109": "C108 1.84, Ru76 2.30, Ru80 2.31, Ru96 2.33", "H127": "Ru77 1.89, Ru78 1.90, Ru98 1.90"}, "bader_charges_e": {"Ru76": 0.06, "Ru80": 0.05, "S109": -0.4, "H127": -0.3}, "work_function_eV": 4.18, "dipole_e_Å": 0.86}], "positions_Å": {"the settled product": "Ru76 12.13 0.78 12.32; Ru77 9.44 0.79 12.32; Ru78 20.21 0.79 12.33; Ru80 14.85 0.79 12.33; Ru96 13.48 -1.58 12.34; Ru98 8.10 -1.56 12.32; C101 12.47 9.23 15.73; C102 13.26 7.94 15.57; C103 12.48 6.69 15.93; C104 13.30 5.42 15.81; C105 12.48 4.15 16.04; C106 13.28 2.88 15.79; C107 12.47 1.62 16.08; C108 13.20 0.31 15.83; S109 13.48 0.02 14.03; H110 13.04 10.10 15.40; H111 12.18 9.39 16.77; H112 11.55 9.19 15.14; H113 13.61 7.85 14.51; H114 14.20 7.99 16.14; H115 11.60 6.62 15.26; H116 12.08 6.79 16.95; H117 14.15 5.45 16.50; H118 13.74 5.37 14.80; H119 11.61 4.16 15.36; H120 12.08 4.15 17.06; H121 13.62 2.87 14.73; H122 14.20 2.88 16.38; H123 12.16 1.62 17.13; H124 11.55 1.63 15.48; H125 12.63 -0.55 16.16; H126 14.19 0.29 16.29; H127 8.09 0.01 13.39"}}, {"sort": "scission of one of its C–H bonds", "equation": "OctSH → C₈H₁₇S* + H*, by C–H scission", "reacting_bonds": {"where_the_path's_search_began": "at a C bonded to one C, two H and one S, over one Ru atom", "bonds_to_break": ["C108–H126"], "pairs_that_the_search_drew_together": ["H126–Ru80", "C108–Ru80"]}, "outcome": "One saddle was found on the path. The product has a lower form, which a learned potential found and DFT relaxed, and the way to it wasn't calculated. The reaction energy is that form's.", "values": [{"quantity": "barrier, from the bound molecule to the highest saddle", "eV": {"r²SCAN+rVV10": 0.7, "optB88-vdW": 0.82, "rev-vdW-DF2": 0.71, "RPBE": 0.82}, "agreement": "The slab's 3 methods with dispersion span 0.12 eV, or 17% of r²SCAN+rVV10's value."}, {"quantity": "energy of the highest saddle, from the reactants apart", "eV": {"r²SCAN+rVV10": -1.96, "optB88-vdW": -1.43, "rev-vdW-DF2": -1.53, "RPBE": 0.84}, "agreement": "The slab's 3 methods with dispersion agree on the sign, and span 0.53 eV, or 27% of r²SCAN+rVV10's value. RPBE, without dispersion, has the opposite sign to r²SCAN+rVV10."}, {"quantity": "reaction energy with all the products on the surface, from the reactants apart", "eV": {"r²SCAN+rVV10": -2.89, "optB88-vdW": -2.24, "rev-vdW-DF2": -2.37, "RPBE": 0.09}, "agreement": "The slab's 3 methods with dispersion agree on the sign, and span 0.65 eV, or 22% of r²SCAN+rVV10's value. RPBE, without dispersion, has the opposite sign to r²SCAN+rVV10."}], "states": [{"state": "the saddle", "is": "a saddle", "energy_eV": -1.96, "lengths_Å": {"C108–H126": 1.44, "H126–Ru80": 1.67, "C108–Ru80": 2.32}, "imaginary_wavenumber_per_cm": 903, "bonded_neighbours_Å": {"Ru80": "H126 1.67, C108 2.32, 9 Ru at 2.63 to 2.77, S109 2.72", "C108": "H125 1.09, C107 1.53, S109 1.81, Ru80 2.32", "H126": "Ru80 1.67"}, "bader_charges_e": {"Ru80": 0.06, "C108": -0.22, "H126": 0.0, "sum over the atoms from the gas": -0.2}, "work_function_eV": 4.06, "dipole_e_Å": 0.96, "other_bonds_since_the_reactants": "Ru76–S109, Ru80–S109, Ru84–H122 and Ru85–S109 formed"}, {"state": "the settled product", "bonded_neighbours_Å": {"Ru80": "C108 2.19, 9 Ru at 2.60 to 2.78, S109 2.77", "C108": "H125 1.09, C107 1.52, S109 1.79, Ru80 2.19", "H126": "Ru78 1.89, Ru77 1.89, Ru98 1.90"}, "bader_charges_e": {"Ru80": 0.12, "C108": -0.25, "H126": -0.3}, "work_function_eV": 4.08, "dipole_e_Å": 0.95}]}], "other_sorts_that_were_searched": [{"sort": "scission of its C–S bond", "equation": "OctSH → SH* + C₈H₁₇*", "outcome": "The potential ranked it behind those above, so DFT didn't follow it."}], "rates": {"about": "Rates are by transition-state theory, from each named method's energies on r²SCAN+rVV10's structures, with a value for each temperature. The spread is the range of the methods' logarithms. rev-vdW-DF2 and optB88-vdW are close kin, so their agreement shows little. Gases are ideal, with their translation, rigid rotation, symmetry number and spin. Calculated vibrations are r²SCAN+rVV10's harmonic ones, of the whole molecule and of the surface's light atoms that it engages. A small imaginary one counts as real, and any under 50 cm⁻¹ is raised to that. Estimated vibrations come from a rule of ours, which turns a gas's rigid motions into soft vibrations and is fitted to calculated ones, so their prefactors are only typical ones. On 919 calculated states, most of them outside that fit, it misses the free energy's thermal part by 12% on average (about 13-fold in a rate at 280 °C), and by far more with bulky ligands, so it's shifted to match a like calculated state where there is one. Every site is taken to cover 0.2 nm², to match the calculated one, to ignore its neighbours and to trap each molecule that strikes it while it's empty. Desorption follows from that by detailed balance. “At once” marks a constant over kT/h, about 10¹³ s⁻¹, where this theory fails and no spread is given. A reaction's rate is how fast an unreacted site is converted for good, if that were its only reaction. A product can fall back until its by-product leaves, or until a further step uses it up, which is assumed to take a second. Only the time that a site spends unreacted is counted, so a rate can exceed that step's. A reaction with no barrier, whose product lies below the bound molecule, is taken straight from the gas, with no wait as that molecule, so its rate is an upper limit. An H atom that splits off an arriving molecule on a metal is assumed not to return. The rate includes the wait for a molecule, so it can't exceed the collisions, and methods that all reach that limit may still differ on the barrier. Tunnelling, other conformers and a weakly bound molecule's free gliding are left out, so the spread isn't the whole error. These are single steps on an ideal face, and not rates of growth.", "celsius": [150, 250, 350, 450], "gas_pressure_Pa": 10, "log10_collisions_with_a_site_per_second": [4.3, 4.3, 4.2, 4.2], "the_whole_molecule": {"vibrations": "calculated", "entropy_of_adsorption_J_per_mol_K_at_250_C_and_1_bar": -233, "desorption": {"log10_prefactor_per_second_at_250_C": 20.3, "arrhenius_activation_energy_eV_at_250_C": {"r²SCAN+rVV10": 2.68, "rev-vdW-DF2": 2.26, "optB88-vdW": 2.27}, "log10_rate_constant_per_second": {"r²SCAN+rVV10": [-11.7, -5.6, -1.4, 1.5], "rev-vdW-DF2": [-6.7, -1.5, 1.9, 4.4], "optB88-vdW": [-6.8, -1.6, 1.9, 4.4], "spread": [5.0, 4.1, 3.3, 2.9]}}, "log10_share_of_sites_taken_if_it_did_not_react": {"r²SCAN+rVV10": [0.0, 0.0, 0.0, 0.0], "rev-vdW-DF2": [0.0, 0.0, 0.0, -0.4], "optB88-vdW": [0.0, 0.0, 0.0, -0.4], "spread": [0.0, 0.0, 0.0, 0.4]}}, "reactions": [{"equation": "OctSH → C₈H₁₇S* + H*, by S–H scission", "note": "No barrier was found on the path to its product, so its rate is an upper limit.", "vibrations": "calculated", "log10_chance_that_a_colliding_molecule_reacts_before_it_leaves": {"r²SCAN+rVV10": [0.0, 0.0, 0.0, 0.0], "rev-vdW-DF2": [0.0, 0.0, 0.0, 0.0], "optB88-vdW": [0.0, 0.0, 0.0, 0.0], "spread": [0.0, 0.0, 0.0, 0.0]}, "log10_rate_per_site_per_second_if_it_were_the_only_reaction": {"r²SCAN+rVV10": [4.3, 4.3, 4.2, 4.2], "rev-vdW-DF2": [4.3, 4.3, 4.2, 4.2], "optB88-vdW": [4.3, 4.3, 4.2, 4.2], "spread": [0.0, 0.0, 0.0, 0.0]}}, {"equation": "OctSH → C₈H₁₇S* + H*, by C–H scission", "note": "By r²SCAN+rVV10 at 150 °C its H could return within a second, so its rate holds only if that H is carried off.", "vibrations": "calculated and estimated", "over_its_transition_state_from_the_bound_molecule": {"log10_prefactor_per_second_at_250_C": 13.3, "log10_rate_constant_per_second": {"r²SCAN+rVV10": [5.0, 6.5, 7.6, 8.4], "rev-vdW-DF2": [4.9, 6.5, 7.6, 8.4], "optB88-vdW": [3.5, 5.4, 6.7, 7.6], "spread": [1.5, 1.1, 0.9, 0.8]}}, "log10_rate_per_site_per_second_if_it_were_the_only_reaction": {"r²SCAN+rVV10": [4.2, 4.3, 4.2, 4.2], "rev-vdW-DF2": [4.2, 4.3, 4.2, 4.2], "optB88-vdW": [3.5, 4.2, 4.2, 4.2], "spread": [0.7, 0.1, 0.0, 0.0]}}]}, "notes_on_the_results": {"doubts": ["The bound molecule comes within 2.2 Å of its periodic image, so its energy includes that contact."]}, "run_times": ["placing of the adsorbate's starts, by geometry alone: 7 s on 4 vCPUs (Intel Xeon).", "relaxations with a learned potential, and not DFT, 2 runs (127 atoms): 1 to 50 s each on one shared H100.", "anneals by molecular dynamics, and relaxations with a learned potential, and not DFT, 3 runs (127 atoms): 40 to 67 s each on one shared H100.", "search for poses with the learned potential PET-MAD-S 1.6.0 and D3 (127 atoms): 1,583 s on 16 vCPUs (AMD EPYC).", "r²SCAN+rVV10 relaxation, with the learned potential PET-MAD choosing the steps, 9 runs (100 to 127 atoms): 171 to 871 s each on 32 vCPUs (AMD EPYC, Intel Xeon).", "r²SCAN+rVV10 single point, with a search for lower electronic states, 9 runs (100 to 127 atoms): 854 to 3,028 s each on 32 vCPUs (AMD EPYC, Intel Xeon).", "r²SCAN+rVV10 relaxation of a molecule in the DFT code, with the learned potential PET-MAD choosing the steps (27 atoms): 31 s on 8 vCPUs (AMD EPYC).", "r²SCAN+rVV10 single point of a molecule in the DFT code, with a search for lower electronic states (27 atoms): 34 s on 8 vCPUs (AMD EPYC).", "search for the step's paths with the learned potential PET-MAD and D3(BJ), 3 runs (127 atoms): 1,496 to 6,412 s each on 16 vCPUs (AMD EPYC, Intel Xeon).", "r²SCAN+rVV10 search for saddles and their ends in the DFT code, with the learned potential PET-MAD choosing the steps, 2 runs (127 atoms): 1,020 to 9,698 s each on 32 vCPUs (AMD EPYC, Intel Xeon).", "rev-vdW-DF2 single point, with a search for lower electronic states, 5 runs (100 to 127 atoms): 584 to 1,485 s each on 32 vCPUs (AMD EPYC, Intel Xeon).", "optB88-vdW single point, with a search for lower electronic states, 5 runs (100 to 127 atoms): 474 to 2,489 s each on 32 vCPUs (AMD EPYC, Intel Xeon).", "RPBE single point, with a search for lower electronic states, 5 runs (100 to 127 atoms): 360 to 908 s each on 32 vCPUs (AMD EPYC).", "rev-vdW-DF2 single point of a molecule in the DFT code, with a search for lower electronic states (27 atoms): 80 s on 8 vCPUs (Intel Xeon).", "optB88-vdW single point of a molecule in the DFT code, with a search for lower electronic states (27 atoms): 24 s on 8 vCPUs (AMD EPYC).", "RPBE single point of a molecule in the DFT code, with a search for lower electronic states (27 atoms): 51 s on 8 vCPUs (Intel Xeon).", "rev-vdW-DF2 single points on 3 structures in the DFT code, with a search for lower electronic states (127 atoms): 3,722 s on 32 vCPUs (Intel Xeon).", "optB88-vdW single points on 3 structures in the DFT code, with a search for lower electronic states (127 atoms): 1,426 s on 32 vCPUs (AMD EPYC).", "RPBE single points on 3 structures in the DFT code, with a search for lower electronic states (127 atoms): 5,696 s on 32 vCPUs (Intel Xeon).", "r²SCAN+rVV10 force constants by finite differences in the DFT code, 4 runs (127 atoms): 3,733 to 8,908 s each on 32 vCPUs (AMD EPYC, Intel Xeon).", "r²SCAN+rVV10 force constants by finite differences in the DFT code (27 atoms): 2,225 s on 8 vCPUs (AMD EPYC)."]}